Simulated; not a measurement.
{"formula": "SrLaIn", "space_group": "P6_3/mmc", "property": "plasma frequency and Fermi velocity", "method": {"name": "r²SCAN", "program": "The DFT code and BoltzTraP2 26.3.1", "known_error": "In our tests on 28 metals, its plasma frequencies missed the measured ones by 13% in the median and were mostly too high, most of all in the magnets Fe and FeSn, at 1.7 and 2.6 times the measured."}, "notes": ["BoltzTraP2 interpolated the bands from 3600 irreducible k-points. The sums over the Fermi surface are at 300 K, without spin–orbit coupling. The plasma frequency is Drude's, unscreened. All electrons are taken to have one mean free path λ, which isn't calculated. Correlations that make electrons heavier are left out."], "caution": "Some of these results are doubtful; see the notes after them.", "values": {"plasma_frequency_eV": 0.89, "rms_fermi_velocity_1e5_m_per_s": 3.45, "resistivity_times_mean_free_path_1e-16_ohm_m2": 230, "lowest_plasma_frequency_eV": 0.87, "highest_plasma_frequency_eV": 0.93, "resistivity_times_mean_free_path_along_best_axis_1e-16_ohm_m2": 193, "resistivity_times_mean_free_path_along_worst_axis_1e-16_ohm_m2": 254}, "structure": {"cell": {"a": 5.702, "c": 7.397}, "sites": [["Sr", "2a", 0, 0, 0], ["La", "2c", "1/3", "2/3", 0.25], ["In", "2d", "1/3", "2/3", 0.75]], "relaxed_in": "r²SCAN", "starting_structure": "a calculated one from the Alexandria database"}, "ground_state": {"method": "r²SCAN", "program": "dft", "energy_above_hull_meV_per_atom": 0, "magnetic_order": "none"}, "notes_on_the_results": {"notes": ["The plasma frequency is 0.87 eV in the ab plane and 0.93 along c, with a root mean square of 0.89. On their own k-mesh, these sums have 0.088 states per eV and atom at the Fermi level.", "The resistivity times λ is 254 × 10⁻¹⁶ Ω m² in the ab plane and 193 along c, with a harmonic mean of 230.", "In this method it has few carriers, whose number rests on a slight overlap of the bands, so these figures are only rough.", "The remaining notes are on the crystal's structure and ground state.", "The ground state's bands, in r²SCAN, touch or overlap only slightly, and that functional can close a real gap."]}, "run_times": {"this_property": ["r²SCAN single point with band energies, 2 runs (6 atoms, 294 k-points): 15 s (bands at 40 k-points) and 19 s (bands at 95 k-points) on 4 vCPUs (AMD EPYC).", "r²SCAN single point with band energies, 10 runs (6 atoms, 294 k-points): from 9 s (bands at 210 k-points) to 38 s (bands at 1,800 k-points) on 16 vCPUs (AMD EPYC), summing to 3.4 min.", "BoltzTraP2, band interpolation and Boltzmann transport, 5 runs (6 atoms, 4 bands): from 2 s (40 irreducible k-points) to 13 s (1,326 irreducible k-points) on 4 vCPUs (AMD EPYC), summing to 23 s.", "BoltzTraP2, band interpolation and Boltzmann transport (6 atoms, 4 bands, 3,600 irreducible k-points): 94 s on 32 vCPUs (AMD EPYC).", "Together these used 1.8 vCPU-hours."]}}